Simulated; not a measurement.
{"formula": "CaAl2Si3O10·3H2O", "space_group": "Cc", "property": "effective masses", "method": {"name": "r²SCAN without spin–orbit coupling or phonons, as the bare bands' conductivity masses, averaged over each edge's carriers at 300 K", "program": "The DFT code and BoltzTraP2 26.3.1", "known_error": "We have no test on bands as narrow as its holes', whose masses depend strongly on the functional, and whose real carriers often hop as small polarons, while in our tests the electrons' masses of 12 semiconductors were 8% off HSE06's."}, "notes": ["A carrier's mass is the harmonic mean over directions.", "The distance to the next band is the least at one k-point, among the states within 0.1 eV of the edge.", "Values are capped at 50 mₑ. A heavier mass is only rough, and the interpolation's noise can make it far too light.", "The remaining notes are on the crystal's structure and ground state.", "The gap in r²SCAN is typically 20 to 30% too narrow, by our tests."], "values": {"electron_mass_mₑ": 0.52, "electron_masses_by_direction_mₑ": {"at 16° from the normal to the bc plane": 0.51, "across that direction": 0.52}, "electron_density_of_states_mass_mₑ": 0.51, "effective_density_of_conduction_states_at_300_K_per_cm3": 9.2e+18, "conduction_bottom_at": "Γ", "distance_to_the_next_conduction_band_eV": 1.62, "hole_mass_mₑ": 10, "hole_masses_by_direction_mₑ": {"along a": 3.8, "normal to the ab plane": "over 50", "along b": "over 50"}, "hole_density_of_states_mass_mₑ": 12, "effective_density_of_valence_states_at_300_K_per_cm3": 1e+21, "valence_top_at": "Γ", "distance_to_the_next_valence_band_eV": 0.0}, "structure": {"cell": {"a": 6.511, "b": 18.958, "c": 9.772, "beta": 109.06}, "sites": [["Ca", "4a", 0.0009, 0.1074, -0.0008], ["Al", "4a", 0.1884, 0.0327, 0.3822], ["Al", "4a", 0.2746, 0.2121, 0.5457], ["H", "4a", 0.0274, 0.3943, 0.3194], ["H", "4a", 0.0752, 0.4685, 0.3937], ["H", "4a", 0.3409, 0.3078, 0.2192], ["H", "4a", 0.3701, 0.2014, 0.9905], ["H", "4a", 0.4582, 0.1597, 0.1353], ["H", "4a", 0.4389, 0.2551, 0.3512], ["Si", "4a", 0.0811, 0.0824, 0.6479], ["Si", "4a", 0.109, 0.3798, 0.9449], ["Si", "4a", 0.4008, 0.3329, 0.7774], ["O", "4a", 0.0226, 0.2186, 0.4091], ["O", "4a", 0.0455, 0.0989, 0.2636], ["O", "4a", 0.1118, 0.0211, 0.5383], ["O", "4a", 0.1138, 0.0503, 0.8066], ["O", "4a", 0.1409, 0.4228, 0.3854], ["O", "4a", 0.1753, 0.3621, 0.7999], ["O", "4a", 0.2543, 0.145, 0.6629], ["O", "4a", 0.3253, 0.1729, 0.0585], ["O", "4a", 0.3313, 0.3887, 0.081], ["O", "4a", 0.3387, 0.2959, 0.6208], ["O", "4a", 0.4112, 0.3045, 0.3224], ["O", "4a", 0.4652, 0.049, 0.4179], ["O", "4a", 0.4766, 0.1867, 0.4738]], "relaxed_in": "r²SCAN", "starting_structure": "a measured one from the Crystallography Open Database"}, "ground_state": {"method": "r²SCAN", "program": "dft", "energy_above_hull_meV_per_atom": 8, "magnetic_order": "none"}, "notes_on_the_results": {"notes": ["Holes, whose edge lies at Γ: 3.82 mₑ along a, 64 normal to the ab plane and 100 along b, with a harmonic mean of 10.5. Their density-of-states mass, with all bands and valleys, is 11.7 mₑ. At the edge's own wavevector, the next band lies 0.04 eV lower. Among the states within 0.1 eV of the edge, that vertical distance falls to zero."]}, "run_times": {"this_property": ["r²SCAN single point with band energies, 5 runs (50 atoms, 20 k-points): from 37 s (bands at 38 k-points) to 2.4 min (bands at 320 k-points) on 16 vCPUs (AMD EPYC), summing to 8.7 min.", "BoltzTraP2, band interpolation and Boltzmann transport (50 atoms, 10 bands, 352 irreducible k-points): 7 s on 4 vCPUs (AMD EPYC).", "Together these used 2.3 vCPU-hours."]}}